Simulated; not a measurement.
{"formula": "Hf3Ga2Al4", "space_group": "C2/m", "property": "plasma frequency and Fermi velocity", "method": {"name": "r²SCAN", "program": "The DFT code and BoltzTraP2 26.3.1", "known_error": "In our tests on 28 metals, its plasma frequencies missed the measured ones by 13% in the median and were mostly too high, most of all in the magnets Fe and FeSn, at 1.7 and 2.6 times the measured."}, "notes": ["BoltzTraP2 interpolated the bands from 7454 irreducible k-points. The sums over the Fermi surface are at 300 K, without spin–orbit coupling. The plasma frequency is Drude's, unscreened. All electrons are taken to have one mean free path λ, which isn't calculated. Correlations that make electrons heavier are left out."], "values": {"plasma_frequency_eV": 2.91, "rms_fermi_velocity_1e5_m_per_s": 4.9, "resistivity_times_mean_free_path_1e-16_ohm_m2": 30.3, "lowest_plasma_frequency_eV": 2.65, "highest_plasma_frequency_eV": 3.27, "resistivity_times_mean_free_path_along_best_axis_1e-16_ohm_m2": 24.2, "resistivity_times_mean_free_path_along_worst_axis_1e-16_ohm_m2": 34.8}, "structure": {"cell": {"a": 13.822, "b": 4.137, "c": 6.106, "beta": 114.86}, "sites": [["Hf", "2a", 0, 0, 0], ["Hf", "4i", 0.1281, 0, 0.5501], ["Ga", "4i", 0.3544, 0, 0.7549], ["Al", "4i", 0.2243, 0, 0.1109], ["Al", "4i", 0.4532, 0, 0.2557]], "relaxed_in": "r²SCAN", "starting_structure": "a calculated one from the Alexandria database"}, "ground_state": {"method": "r²SCAN", "program": "dft", "energy_above_hull_meV_per_atom": 105, "magnetic_order": "none"}, "notes_on_the_results": {"notes": ["The plasma frequency is 3.27 eV along b, 2.76 at 12° from c and 2.65 at 12° from the normal to the bc plane, with a root mean square of 2.91. On their own k-mesh, these sums have 0.24 states per eV and atom at the Fermi level.", "The resistivity times λ is 24.2 × 10⁻¹⁶ Ω m² along b, 34.5 at 4° from a and 34.8 at 4° from the normal to the ab plane, with a harmonic mean of 30.3."]}, "run_times": {"this_property": ["r²SCAN single point with band energies, 11 runs (9 atoms, 320 k-points): from 7 s (bands at 348 k-points) to 38 s (bands at 2,484 k-points) on 16 vCPUs, summing to 3.5 min.", "BoltzTraP2, band interpolation and Boltzmann transport, 4 runs (9 atoms): from 5 s (3 bands, 137 irreducible k-points) to 58 s (4 bands, 2,646 irreducible k-points) on 4 vCPUs (AMD EPYC), summing to 78 s.", "BoltzTraP2, band interpolation and Boltzmann transport (9 atoms, 4 bands, 7,454 irreducible k-points): 1.9 min on 32 vCPUs (Intel Xeon).", "Together these used 2.1 vCPU-hours."]}}